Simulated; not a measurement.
{"formula": "La3Zn3Sn2", "space_group": "Cmcm", "property": "optical response and colour of a metal", "method": {"name": "r²SCAN", "program": "dft", "known_error": "In our tests on 21 metals, its reflectance near 633 nm missed the measured one by 4 percentage points in the median, but by 19 to 28 in copper, TiN and AuAl₂, and in an earlier test by 38 in VN."}, "notes": ["The spectrum is that of independent particles, without local fields or spin–orbit coupling. The free electrons' damping isn't calculated, but taken as 0.1 eV. The transitions between bands are smeared by 0.1 eV, and their lifetimes, which would smooth peaks and dips, are left out.", "A reflectance is a flat surface's at normal incidence, and the colour is that of its mirror reflection in daylight. They and ε are means over polarisations. The film is free-standing and has that mean ε, and the sunlight is AM1.5G. The sphere is far smaller than the wavelength, and a value for a range is a mean over photon energy.", "r²SCAN misplaces the f levels of La, so the transitions from or to them are unreliable.", "The lowest plasmon is taken as the first energy at which ε₁ rises through zero with an ε₂ under 2, or under 5 if that zero is sharp. The strongest peak of energy loss can lie far higher. Over 8 eV ε₁ often grazes zero, so the plasmon can be many eV wide, and another zero could have counted. Its energy hasn't been tested against measurement."], "structure": {"cell": {"a": 4.468, "b": 11.946, "c": 16.401}, "sites": [["La", "4c", 0, 0.0654, 0.25], ["La", "8f", 0, 0.3594, 0.0941], ["Zn", "4c", 0, 0.7981, 0.25], ["Zn", "8f", 0, 0.0675, 0.0531], ["Sn", "8f", 0, 0.3452, 0.6145]], "relaxed_in": "r²SCAN", "starting_structure": "a guess, made by putting other elements into a known structure and scaling its cell"}, "values": {"unscreened_plasma_energy_of_free_electrons_eV": 1.9, "least_unscreened_plasma_energy_over_polarisations_eV": 1.47, "polarisation_of_plasmon_and_onset": "along a", "lowest_plasmon_eV": 12.27, "interband_onset_eV": null, "reflectance_percent": {"450 nm": 45, "550 nm": 47, "633 nm": 48, "650 nm": 48}, "permittivity_at_633_nm": {"ε1": 2.8, "ε2": 16}, "interband_ε2": {"0.5 eV": 43, "0.75 eV": 26, "1 eV": 21, "1.25 eV": 23, "1.5 eV": 21, "2 eV": 16, "3 eV": 11, "5 eV": 8.0}, "colour_CIELAB": {"L*": 74, "a*": -1, "b*": 3, "C*": 3}, "sunlight_absorbed_by_an_opaque_piece_percent": 50, "daylight_through_a_10_nm_film_percent": 28, "width_of_hyperbolic_range_eV": 0.0, "absorption_of_a_small_sphere_in_water_um2_per_um3": {"400 to 700 nm": 17, "700 to 1350 nm": 5.5}, "mean_interband_ε2_from_800_to_2500_nm": 25}, "ground_state": {"method": "r²SCAN", "program": "dft", "energy_above_hull_meV_per_atom": 82, "magnetic_order": "none"}, "notes_on_the_results": {"notes": ["The free electrons' plasma energy is 1.90 eV (2.4 along a, 1.5 along b and 1.7 along c). The plasmon is given for light polarised along a, where the crystal conducts best. That polarisation's ε₁ first rises through zero at 0.50 eV, but with an ε₂ of 23 that is too damped to count as a plasmon. The lowest zero that is sharp, or has little loss, is the plasmon at 12.27 eV.", "For light polarised along a, the ε₂ of the transitions between bands is already over 1 at 0.3 eV, the lowest energy that is looked at, so no onset is given. A clear window, in which it stays under 1 just above the plasmon, is looked for only where the plasmon lies under 5 eV.", "The absorption of a small sphere of it in water has no strong, clear peak between 0.5 and 5 eV, but rises to 64 μm² per μm³ by 5 eV. The sphere's plasmon needs ε₁ near −3.5 and a small ε₂.", "From 3.86 eV to 4.37 eV, ε₁ is negative for one polarisation and positive for another, and that is the widest of several such stretches. But to count as hyperbolic it has to be larger in size than ε₂ in both, and no such range is 0.05 eV wide. Within that stretch it comes nearest at 4.18 eV, where ε is 1.3 + 10i along a, −1.4 + 11i along b and 0.33 + 10i along c."]}, "run_times": {"this_property": ["r²SCAN single point with independent-particle optics (16 atoms, 180 k-points, 291 bands, k·p interpolation between the k-points): 1.7 min on 16 vCPUs (AMD EPYC)."]}}